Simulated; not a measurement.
{"formula": "Sc5Mg2RuRh2", "space_group": "P4/mbm", "property": "optical response and colour of a metal", "method": {"name": "r²SCAN", "program": "dft", "known_error": "In our tests on 21 metals, its reflectance near 633 nm missed the measured one by 4 percentage points in the median, but by 19 to 28 in copper, TiN and AuAl₂, and in an earlier test by 38 in VN."}, "notes": ["The spectrum is that of independent particles, without local fields or spin–orbit coupling. The free electrons' damping isn't calculated, but taken as 0.1 eV. The transitions between bands are smeared by 0.1 eV, and their lifetimes, which would smooth peaks and dips, are left out.", "A reflectance is a flat surface's at normal incidence, and the colour is that of its mirror reflection in daylight. They and ε are means over polarisations. The film is free-standing and has that mean ε, and the sunlight is AM1.5G. The sphere is far smaller than the wavelength, and a value for a range is a mean over photon energy. The dip is the lowest clear local minimum from 390 to 750 nm, and its place is only rough.", "The lowest plasmon is taken as the first energy at which ε₁ rises through zero with an ε₂ under 2, or under 5 if that zero is sharp. The strongest peak of energy loss can lie far higher. Over 8 eV ε₁ often grazes zero, so the plasmon can be many eV wide, and another zero could have counted. Its energy hasn't been tested against measurement."], "values": {"unscreened_plasma_energy_of_free_electrons_eV": 1.89, "least_unscreened_plasma_energy_over_polarisations_eV": 1.42, "polarisation_of_plasmon_and_onset": "along c", "lowest_plasmon_eV": 11.85, "interband_onset_eV": null, "reflectance_percent": {"450 nm": 49, "550 nm": 52, "633 nm": 58, "650 nm": 59}, "permittivity_at_633_nm": {"ε1": -5.2, "ε2": 17}, "dip_in_reflectance": {"wavelength_nm": 430, "reflectance_percent": 48}, "interband_ε2": {"0.5 eV": 102, "0.75 eV": 65, "1 eV": 46, "1.25 eV": 36, "1.5 eV": 25, "2 eV": 16, "3 eV": 14, "5 eV": 7.7}, "plasmonic_quality_−ε1/ε2_at_633_nm": 0.31, "colour_CIELAB": {"L*": 78, "a*": 2, "b*": 4, "C*": 5}, "sunlight_absorbed_by_an_opaque_piece_percent": 40, "daylight_through_a_10_nm_film_percent": 28, "width_of_hyperbolic_range_eV": 0.0, "absorption_of_a_small_sphere_in_water_um2_per_um3": {"400 to 700 nm": 17, "700 to 1350 nm": 4.7}, "mean_interband_ε2_from_800_to_2500_nm": 51}, "structure": {"cell": {"a": 10.969, "c": 3.325}, "sites": [["Sc", "2c", 0, 0.5, 0.5], ["Sc", "8j", 0.0604, 0.1943, 0.5], ["Mg", "4g", 0.18, 0.68, 0], ["Ru", "2a", 0, 0, 0], ["Rh", "4g", 0.3696, 0.8696, 0]], "relaxed_in": "r²SCAN", "starting_structure": "a calculated one from the Alexandria database"}, "ground_state": {"method": "r²SCAN", "program": "dft", "energy_above_hull_meV_per_atom": 87, "magnetic_order": "none"}, "notes_on_the_results": {"notes": ["The free electrons' plasma energy is 1.89 eV (1.4 across c and 2.6 along c). The plasmon is given for light polarised along c, where the crystal conducts best. That polarisation's ε₁ first rises through zero at 0.85 eV, but with an ε₂ of 38 that is too damped to count as a plasmon. The lowest zero that is sharp, or has little loss, is the plasmon at 11.85 eV.", "For light polarised along c, the ε₂ of the transitions between bands is already over 1 at 0.3 eV, the lowest energy that is looked at, so no onset is given. A clear window, in which it stays under 1 just above the plasmon, is looked for only where the plasmon lies under 5 eV.", "At 633 nm, depending on the polarisation, it reflects 59% across c and 57% along c, a contrast of 2 points.", "The absorption of a small sphere of it in water has no strong, clear peak between 0.5 and 5 eV, but rises to 70 μm² per μm³ by 5 eV. The sphere's plasmon needs ε₁ near −3.5 and a small ε₂.", "From 2.48 eV to 3.12 eV, ε₁ is negative for one polarisation and positive for another, and that is the widest of several such stretches. But to count as hyperbolic it has to be larger in size than ε₂ in both, and no such range is 0.05 eV wide. Within that stretch it comes nearest at 3.00 eV, where ε is −2.1 + 12i across c and 3.8 + 18i along c."]}, "run_times": {"this_property": ["r²SCAN single point with independent-particle optics (20 atoms, 144 k-points, 72-point k-mesh for the optics, 323 bands, k·p interpolation between the k-points): 6.1 min on 4 vCPUs (Intel Xeon)."]}}